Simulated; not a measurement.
{"formula": "KNdTe2", "space_group": "R-3m", "property": "effective masses", "method": {"name": "r²SCAN+rVV10 without spin–orbit coupling or phonons, as the bare bands' conductivity masses, averaged over each edge's carriers at 300 K", "program": "Our DFT code and BoltzTraP2 26.3.1", "known_error": "We have no test with 4f electrons in the core, and in our tests against HSE06 with spin–orbit coupling, r²SCAN's mean masses were 8% off for the electrons of 12 semiconductors and 13% off for the holes of nine, which were mostly too light."}, "notes": ["A carrier's mass is the harmonic mean over directions.", "The distance to the next band is the least at one k-point, among the states within 0.1 eV of the edge.", "Spin–orbit coupling on its heavy atoms can change the masses markedly.", "Real 4f levels, which are left out, can lie within the gap, and then take the place of a band edge.", "Spin–orbit coupling splits a degenerate valence top, and can make the holes' density-of-states mass lighter.", "Coordinates of k are in the reciprocal axes of the conventional cell.", "The remaining notes are on the crystal's structure and ground state.", "Nd is calculated as trivalent, with its 4f electrons held in the core, so their moment and levels are left out. Its PAW file is pslibrary's, regenerated with an added f projector that was set by agreement with VASP.", "The gap in r²SCAN+rVV10 is typically 20 to 30% too narrow, by our tests.", "With spin–orbit coupling a gap in r²SCAN+rVV10 is usually too narrow, so it needn't be nearer the real one than the gap without.", "The ground state's values with spin–orbit coupling are our DFT code's without it, plus the changes that VASP finds in r²SCAN, since our DFT code can't add it with our PAW files that hold 4f electrons in the core."], "caution": "The crystal's structure or ground state is in some doubt; see the notes after the results.", "structure": {"cell": {"a": 4.583, "c": 24.335}, "sites": [["K", "3a", 0, 0, 0], ["Nd", "3b", 0, 0, 0.5], ["Te", "6c", 0, 0, 0.2395]], "relaxed_in": "r²SCAN+rVV10", "starting_structure": "a measured one from the Crystallography Open Database"}, "values": {"electron_mass_mₑ": 0.48, "electron_masses_by_direction_mₑ": {"in the ab plane": 0.41, "along c": 0.7}, "electron_density_of_states_mass_mₑ": 1.3, "effective_density_of_conduction_states_at_300_K_per_cm3": 3.7e+19, "conduction_bottom_at": "zone-boundary point k = (0, 0.5, 1)", "distance_to_the_next_conduction_band_eV": 1.99, "hole_mass_mₑ": 0.54, "hole_masses_by_direction_mₑ": {"in the ab plane": 0.4, "along c": 2.0}, "hole_density_of_states_mass_mₑ": 1.0, "effective_density_of_valence_states_at_300_K_per_cm3": 2.6e+19, "valence_top_at": "Γ", "distance_to_the_next_valence_band_eV": 0.0}, "ground_state": {"method": "r²SCAN+rVV10", "program": "our DFT code", "energy_above_hull_meV_per_atom": 0, "magnetic_order_without_4f_moments": "none"}, "notes_on_the_results": {"notes": ["Two bands meet at the valence top.", "The remaining notes are on the crystal's structure and ground state.", "The ground state's band edges weren't searched for again with spin–orbit coupling, so its gap with that may be too wide."]}, "run_times": {"this_property": ["Our DFT code, r²SCAN+rVV10 single point with band energies, 4 runs (4 atoms, 64 k-points): from 8 s (bands at 48 k-points) to 19 s (bands at 252 k-points) on 4 vCPUs (AMD EPYC), summing to 55 s.", "Our DFT code, r²SCAN+rVV10 single point with band energies, 2 runs (4 atoms, 64 k-points, bands at 320 k-points): 9 s each on 16 vCPUs (AMD EPYC).", "BoltzTraP2, band interpolation and Boltzmann transport (4 atoms, 4 bands, 723 irreducible k-points): 25 s on 4 vCPUs (AMD EPYC).", "Together these used 10 vCPU-minutes."]}}